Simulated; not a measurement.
{"formula": "CuBr", "space_group": "F-43m", "property": "the optical frequencies, with the atoms that move in each", "method": {"name": "lattice dynamics at Γ, starting from the crystal as relaxed in AM05", "program": "VASP 6.6.1", "run_in": "AM05", "as_run": ["VASP calculated the vibrations at Γ from displacements in AM05, for the relaxed crystal."], "in_general": "The harmonic frequencies at the zone centre of the primitive cell are calculated in the ground state's own method and magnetic order, for a metal or an insulator. They leave out the longitudinal shift, anharmonicity and the rest of the zone, so they can't show that a crystal is stable. Against 15 or more crystals' measurements, r²SCAN's and HSE06's highest frequency was typically 2 or 3% off, more if soft. Our DFT code gives the force constants, or VASP the forces on displaced atoms, from which our own scripts take them. The scripts impose the crystal's symmetry and the acoustic sum rule, and find the modes."}, "notes": ["VASP calculated the vibrations at Γ from displacements in AM05, for the relaxed crystal."], "values": {"lowest_optical_vibration_at_Γ_in_cm⁻¹": 135, "highest_vibration_at_Γ_without_the_longitudinal_shift_in_cm⁻¹": 135}, "structure": {"cell": {"a": 5.615}, "sites": [["Cu", "4a", 0, 0, 0], ["Br", "4c", 0.25, 0.25, 0.25]], "relaxed_in": "AM05", "starting_structure": "a measured one from the Crystallography Open Database"}, "notes_on_the_results": {"notes": ["Optical vibrations at Γ in cm⁻¹: 135 (×3). Its kinetic energy is 56% Cu and 44% Br. In a polar crystal these are the transverse frequencies.", "Each element's frequency in cm⁻¹, if one of its atoms moved in every primitive cell, all in step, with the other atoms held, as a root mean square over sites and directions: Cu 101 and Br 90. That leaves out the forces between an atom and its own copies, the nearest 4.0 Å away, so an atom that moved alone could be far faster. The root mean square of all the frequencies at Γ, with the three acoustic ones as zero, is 96 cm⁻¹."]}, "run_times": {"this_calculation": ["VASP, AM05 forces in one displaced cell for Γ phonons, 2 runs (2 atoms, 1,024 k-points): 23 to 25 s each on 16 vCPUs (AMD EPYC)."]}}